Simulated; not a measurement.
{"formula": "AgSbO3", "space_group": "R-3", "property": "elastic stiffness", "method": {"name": "r²SCAN, from the stresses under strains of about 1% with the atoms relaxed, at 0 K", "program": "dft", "known_error": "In our tests of r²SCAN on semiconductors and insulators without moments, the bulk modulus was typically 6% from the measured one (167 crystals), and the shear modulus 4%, mostly too high (57)."}, "notes": ["The constants are the independent ones, in Voigt's notation, with x along a and y in the plane of a and b.", "The values leave out spin–orbit coupling.", "The remaining notes are on the crystal's structure and ground state.", "A real form can lie above another if it is made at high pressure or temperature. DFT can also misrank two forms, as r²SCAN puts rutile above anatase, and hcp Co above bcc.", "r²SCAN puts Cu's and Ag's filled d levels too high, so such a compound's gap is typically 0.8 to 1.5 eV too narrow, and can close."], "values": {"bulk_modulus_GPa": null, "shear_modulus_GPa": null, "young_modulus_GPa": null, "poisson_ratio": null, "elastically_stable": false, "elastic_constants_GPa": {"C11": 208, "C12": 114, "C13": 67.8, "C33": 115, "C44": -4.8, "C14": 3.3, "C15": -1.0}, "density_g_per_cm3": 6.67}, "structure": {"cell": {"a": 5.341, "c": 16.773}, "sites": [["Ag", "6c", 0, 0, 0.1392], ["Sb", "6c", 0, 0, 0.3371], ["O", "18f", 0.0068, 0.3883, 0.9333]], "relaxed_in": "r²SCAN", "starting_structure": "a calculated one from the Materials Project"}, "ground_state": {"method": "r²SCAN", "program": "dft", "energy_above_hull_meV_per_atom": 19, "magnetic_order": "none"}, "notes_on_the_results": {"notes": ["The crystal is mechanically unstable, and has no moduli: the strain ε₄ lowers its energy.", "The remaining notes are on the crystal's structure and ground state.", "The crystal lies 19 meV per atom above another structure of this formula, a measured one (COD 4336321) in space group Fd-3m."]}, "run_times": {"this_property": ["r²SCAN relaxation in a fixed cell for the elastic constants, 5 runs (10 atoms, 432 k-points): from 6 s (1 step) to 34 s (5 steps) on 16 vCPUs (AMD EPYC), summing to 2.0 min."]}}